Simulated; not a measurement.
{"formula": "Ga4Sb3As", "space_group": "I-42m", "property": "quasiparticle band gap", "method": {"name": "G₀W₀ from r²SCAN, without phonons or spin–orbit coupling, but for the values that name the coupling", "program": "dft", "known_error": "In our tests on 16 semiconductors with heavy atoms, none an oxide, G₀W₀ from r²SCAN missed the measured band gap by 0.2 eV on average without spin–orbit coupling, and by 0.13 with it."}, "notes": ["For the gap with spin–orbit coupling, each band edge is moved as the coupling moves it in r²SCAN.", "The DFT code gives the quasiparticle levels, and our own scripts extrapolate them in plane waves and k-points and interpolate them onto a denser mesh of k-points."], "structure": {"cell": {"a": 5.991, "c": 11.97}, "sites": [["Ga", "8i", 0.2371, 0.2371, 0.3794], ["Sb", "2a", 0, 0, 0], ["Sb", "4d", 0, 0.5, 0.25], ["As", "2b", 0, 0, 0.5]], "relaxed_in": "r²SCAN+rVV10", "starting_structure": "a calculated one from the Open Quantum Materials Database"}, "values": {"band_gap_eV": 0.84, "gap_type": "direct", "valence_top_at": "Γ", "conduction_bottom_at": "Γ", "least_direct_gap_eV": 0.84, "numerical_error_eV": 0.07, "quasiparticle_weight_at_valence_top": 0.76, "quasiparticle_weight_at_conduction_bottom": 0.76, "gap_between_the_same_states_in_r²SCAN_eV": 0.52, "gap_between_the_same_states_with_bare_exchange_eV": 5.2, "band_gap_with_spin_orbit_eV": 0.65, "least_direct_gap_with_spin_orbit_eV": 0.65}, "measured": ["Measured on GaAs0.25Sb0.75 (alloy, F-43m): band gap 0.68 eV (polycrystal, 300 K, optical)."], "ground_state": {"method": "r²SCAN+rVV10", "program": "dft", "energy_above_hull_meV_per_atom": 15, "band_gap_eV": 0.51, "band_gap_with_spin_orbit_eV": 0.32, "magnetic_order": "none"}, "notes_on_the_results": {"notes": ["G₀W₀ starts from r²SCAN without rVV10, whose gap on this structure is 0.52 eV.", "On 75 k-points, with the screening and the empty bands cut off at 100 eV, G₀W₀'s gap is an unconverged 0.97 eV. Extrapolating the mesh, from 32 and 75 points, changes that by +0.04 eV. Extrapolating the basis, by runs with harder PAW files and cutoffs of up to 260 eV on a coarser mesh, and by a remainder that is fitted to higher cutoffs in small cells, changes it by −0.17 eV. The numerical error is about ±0.07 eV, mostly from the basis."]}, "run_times": {"this_property": ["G₀W₀@r²SCAN quasiparticle energies with their ground state, 4 runs (8 atoms): from 8 s (4 k-points, 544 bands, 100 eV screening cutoff) to 34 s (32 k-points, 544 bands, 100 eV screening cutoff) on 4 vCPUs (AMD EPYC), summing to 90 s.", "G₀W₀@r²SCAN quasiparticle energies with their ground state, 2 runs (8 atoms): 31 s (4 k-points, 2,126 bands, 260 eV screening cutoff) and 32 s (75 k-points, 544 bands, 100 eV screening cutoff) on 16 vCPUs (AMD EPYC).", "r²SCAN+rVV10 single point with band energies (8 atoms, 147 k-points, bands at 11 k-points): 4 s on 16 vCPUs (AMD EPYC).", "r²SCAN single point, 2 runs (8 atoms): 8 s (75 k-points) and 8 s (200 k-points) on 4 vCPUs (Intel Xeon 6975P-C).", "r²SCAN single point with band energies, 2 runs (8 atoms, 147 k-points): 7 s (bands at 3 k-points) and 19 s (bands at 70 k-points) on 4 vCPUs.", "r²SCAN+SOC single point with band energies (8 atoms, 75 k-points, with a search for the band edges over many further k-points): 27 s on 4 vCPUs (AMD EPYC 9R45).", "Together these used 28 vCPU-minutes."]}}